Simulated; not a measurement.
{"formula": "HfTi2Ru3", "space_group": "P4/mmm", "property": "electric field gradients and quadrupole couplings", "method": {"name": "r²SCAN", "program": "dft", "known_error": "In our tests on 74 crystals, 83 quadrupole couplings of various elements lay typically 10% from the measured ones, and within 25% four times in five, though small ones can be far off."}, "notes": ["The gradients are for atoms at rest. Vzz is the tensor's principal value of largest size. A coupling is the size of eQVzz/h, for the isotope's tabulated quadrupole moment Q (Stone, IAEA, INDC(NDS)-0833, 2021). A site's number counts its element's sites in the structure's order.", "Spin–orbit coupling is left out, which can move the gradients at and beside Hf. In our tests it moved some heavy elements' by next to nothing, and Bi's in Bi₂Se₃ by over half."], "caution": "Some of these results are doubtful; see the notes after them.", "structure": {"cell": {"a": 3.123, "c": 9.375}, "sites": [["Hf", "1a", 0, 0, 0], ["Ti", "2g", 0, 0, 0.3381], ["Ru", "1d", 0.5, 0.5, 0.5], ["Ru", "2h", 0.5, 0.5, 0.177]], "relaxed_in": "r²SCAN", "starting_structure": "a calculated one from the Alexandria database"}, "values": {"sites": {"Hf": {"Vzz_1e21_V_per_m2": 0.79, "asymmetry": 0.0, "isotope": "177Hf", "quadrupole_coupling_size_MHz": 64.1, "highest_NQR_line_MHz": 13.7}, "Ti": {"Vzz_1e21_V_per_m2": -0.27, "asymmetry": 0.0, "Vzz_axis": "along c", "isotope": "49Ti", "quadrupole_coupling_size_MHz": 1.61, "highest_NQR_line_MHz": 0.345}, "Ru1": {"Vzz_1e21_V_per_m2": -2.52, "asymmetry": 0.0, "isotope": "101Ru", "quadrupole_coupling_size_MHz": 28.0, "highest_NQR_line_MHz": 8.4}, "Ru2": {"Vzz_1e21_V_per_m2": 1.31, "asymmetry": 0.0, "isotope": "101Ru", "quadrupole_coupling_size_MHz": 14.6, "highest_NQR_line_MHz": 4.39}}}, "ground_state": {"method": "r²SCAN", "program": "dft", "energy_above_hull_meV_per_atom": 27, "magnetic_order": "none"}, "notes_on_the_results": {"notes": ["At Hf, Ru1 and Ru2, a coarser mesh of k-points may change the gradient by up to a quarter, or by 0.04 × 10²¹ V/m² where it is small."]}, "run_times": {"this_property": ["r²SCAN single point with electric field gradients (6 atoms, 4,056 k-points): 13 s on 16 vCPUs (AMD EPYC).", "r²SCAN single point with electric field gradients (6 atoms, 2,000 k-points): 23 s on 4 vCPUs (AMD EPYC).", "Together these used 5.0 vCPU-minutes."]}}